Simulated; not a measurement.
{"property": "local vibrational modes of a defect", "host": "bulk 2H-WS₂", "formula": "WS2", "defect": "Cl on a site of S paired with an interstitial H", "symbol": "Cl_S–H_i", "charge": "0", "space_group_of_the_host": "P6_3/mmc", "series": ["Local modes of an interstitial H paired with another defect, in bulk 2H-WS₂", "Local modes of Cl_S–H_i in bulk 2H-WS₂, by charge", "Local modes of Cl_S–H_i(0) across hosts"], "method": "Every value is calculated by DFT, and not measured, in the plane-wave PAW program VASP 6.6.1, and is in the meta-GGA r²SCAN unless it's under another method's name. The cell has 72 sites, on the measured lattice (Schutte et al., Journal of Solid State Chemistry, 1987, doi:10.1016/0022-4596(87)90057-0), with one mean-value k-point, a cutoff of 500 eV and the PAW files Cl_GW, H_GW, S_GW and W_sv_GW. Each run began with a rough one in PBEsol. The form and spin that it starts from were the lowest at this charge in HSE06, in a search of many sites, shapes and spins in our DFT code, on an earlier build, in which this charge is stable for some Fermi levels. That leaves out states whose carrier spreads into the host's bands. Such a search misses a lower form in about 4% of cases. r²SCAN relaxed that start, and moved the light atom (H#1) by ±0.02 Å along three axes. The other force constants began as the perfect supercell's in r²SCAN, with guessed springs for new bonds. Those that a local mode needs were then calculated, by further moves along it, until at least 95% of it lay along calculated moves. That analysis is by our own code. To compare methods, the screened hybrid HSE06 and the GGAs PBEsol and RPBE were each set to relax the defect in that cell, and to move it there along the highest of those modes, up to three (only the highest of a degenerate set), allowing for a small change in their shape. All keep that one lattice. Each method's own would change its values. A stretch's anharmonic levels solve Schrödinger's equation on r²SCAN's curve along that mode alone. That leaves out its coupling to bends, rotation and the neighbours' own motion, which matters most for H between two atoms or in a strong hydrogen bond. There is no dispersion term, spin–orbit coupling, temperature or zero-point expansion of the lattice.", "lab_check": "For modes of H, r²SCAN passed a check against 43 measured lines, mostly stretches, in Si, Ge, III–V and II–VI compounds and oxides. Taking the anharmonic fundamental where one is given, it was 3.3% off on average and 12% at worst, and its changes between defects in one host were 15% off, with the right sign in all 61 that were over 3%. Ten of those stretches have only a harmonic value, which was 5% too high on average. With the same anharmonic shifts, HSE06 was about 4% off (mostly too high), PBEsol 6% (mostly too low) and RPBE 3%. Over both H and heavier atoms, 45 isotope shifts were 4.6% off. Most of the measured lines were read in abstracts, reviews and tables, and no mode in a gap of the host's bands was among them.", "known_error": "In 95 defects in oxides, nitrides and other crystals with wide gaps, a cell of about twice this size changed local modes by 0.5% on average and 2.6% at most, but for one that relaxed otherwise. A 2×2×2 k-mesh changed those of about 120 defects by 0.2% on average and 3% at most. Harder PAW files at 950 eV changed 115 defects' modes by 0.5% on average and 7% at most. Moving every atom changed three defects' by at most 0.2%. A mode near a band's edge can count as local in one cell and not in another, and one can be missed if it's weakly localised, above all in a gap, or if it lies mostly on a displaced neighbour. Under 1,000 cm⁻¹ HSE06's values, which come from its forces, are now and then rough. ", "definitions": "A local mode here lies outside the perfect crystal's phonon bands (over 1% above their top, or in a gap and 2.5% clear of them), and has at least 30% of its kinetic energy on the light atoms and their neighbours. The defect's other atoms may have modes of their own, which are given apart, and only where they were calculated and lie over 2% above the bands. The point group is that of the atoms within about 3 Å of the defect, to 0.05 Å. Modes that it makes degenerate are given as one, at their mean, since the cell's shape and its k-points can split them, and can lower the point group too. Wavenumbers are harmonic unless they're called anharmonic, and are for each element's commonest isotope. Whether a mode shows in infrared absorption or Raman scattering isn't calculated. A light atom's force constants and own wavenumbers are with every other atom held, along its three principal axes, and aren't lines of a spectrum. Its quartiles are those of the wavenumbers among which its kinetic energy along that axis is shared once all atoms move. Inside the host's bands these are rough, since they rest mostly on the perfect crystal's force constants, and are no sharp lines. A small v is a vacancy.", "structure_in_r²SCAN": {"shape": "One H lies between the sites, with 1 W at 1.62 Å and 1 Cl at 1.85 Å. One Cl lies 0.74 Å from a 3-fold site of S, with 1 H at 1.85 Å, 2 W at 2.53 to 2.54 Å and 6 S at 2.81 to 3.24 Å. Those two atoms are 1.85 Å apart.", "point_group": "Cs", "atoms_Å": {"H#1": "0.000 0.000 0.000", "W#2": "-0.867 -0.488 1.276", "Cl#3": "1.379 0.812 -0.927"}, "largest_force_left_eV/Å": 0.004}, "electrons_in_r²SCAN": {"net_spin_μB": 0, "least_gap_within_one_spin_at_the_k_point_eV": 1.52, "energies_of_other_net_spins_above_it_unrelaxed_eV": {"2 μB": 1.47}}, "top_of_the_host's_phonon_bands_in_r²SCAN": "449 cm⁻¹, from the force constants of a perfect cell of 120 sites. Those lack the long-range field of the longest longitudinal optical waves, which may lie higher, or in a gap. Without that field a gap among the optical bands can also close, and a mode in it then isn't listed.", "local_modes": [{"r²SCAN_wavenumber_cm⁻¹": 2338, "degeneracy": 1, "lies": "420% above the host's phonon bands", "motion": "It mainly stretches W#2–H#1.", "shares_of_its_kinetic_energy": {"H#1": 0.99}, "moves_for_a_longest_of_1": {"H#1": "0.59 0.33 -0.74"}, "changes_of_bonds_with_those_moves": {"H#1–W#2": 1.0, "H#1–Cl#3": -0.96}, "direction_of_H#1's_move": "43° from the c axis", "isotopes_in_r²SCAN": [{"change": "D in place of H at H#1", "wavenumber_cm⁻¹": 1658, "shift_cm⁻¹": -679.8, "ratio_of_H's_to_D's": 1.41}], "anharmonic_in_r²SCAN": {"fundamental_cm⁻¹": 2252, "change_from_the_harmonic_%": -3.7, "first_overtone_cm⁻¹": 4414, "fundamental_with_D_cm⁻¹": 1615, "ratio_of_H's_to_D's": 1.394, "change_in_W#2–H#1_in_Å_and_energy_in_eV": ["-0.304 1.476", "-0.152 0.294", "0.000 0.000", "0.152 0.188", "0.304 0.596", "0.456 1.078"]}, "by_method_cm⁻¹": {"r²SCAN": 2338, "HSE06": 2371, "PBEsol": 2218, "RPBE": 2267}, "methods'_range_as_%_of_their_mean": 6.7}, {"r²SCAN_wavenumber_cm⁻¹": 786, "degeneracy": 1, "lies": "75% above the host's phonon bands", "motion": "H#1 moves across its bonds to W#2 and Cl#3: a bend, or wag.", "shares_of_its_kinetic_energy": {"H#1": 0.96}, "moves_for_a_longest_of_1": {"H#1": "-0.61 -0.42 -0.68"}, "changes_of_bonds_with_those_moves": {"H#1–Cl#3": 0.32}, "direction_of_H#1's_move": "48° from the c axis", "isotopes_in_r²SCAN": [{"change": "D in place of H at H#1", "wavenumber_cm⁻¹": 569, "shift_cm⁻¹": -216.8, "ratio_of_H's_to_D's": 1.381}], "by_method_cm⁻¹": {"r²SCAN": 786, "HSE06": 795, "PBEsol": 744, "RPBE": 734}, "methods'_range_as_%_of_their_mean": 8.0}, {"r²SCAN_wavenumber_cm⁻¹": 647, "degeneracy": 1, "lies": "44% above the host's phonon bands", "motion": "H#1 moves across its bonds to W#2 and Cl#3: a bend, or wag.", "shares_of_its_kinetic_energy": {"H#1": 0.91, "W#2": 0.04}, "moves_for_a_longest_of_1": {"H#1": "-0.53 0.84 -0.04"}, "direction_of_H#1's_move": "88° from the c axis", "isotopes_in_r²SCAN": [{"change": "D in place of H at H#1", "wavenumber_cm⁻¹": 485, "shift_cm⁻¹": -162.5, "ratio_of_H's_to_D's": 1.335}], "by_method_cm⁻¹": {"r²SCAN": 647, "HSE06": 664, "PBEsol": 597, "RPBE": 589}, "methods'_range_as_%_of_their_mean": 12.0}, {"r²SCAN_wavenumber_cm⁻¹": 264, "degeneracy": 1, "lies": "in the gap between the host's phonon bands, from 190 to 299 cm⁻¹", "motion": "It's mostly a motion of other atoms, with under a tenth of its kinetic energy on H#1.", "shares_of_its_kinetic_energy": {"Cl#3": 0.8, "W#2": 0.06}, "moves_for_a_longest_of_1": {"H#1": "0.59 0.35 0.51", "W#2": "-0.10 -0.06 0.03", "Cl#3": "0.50 0.32 -0.80"}, "changes_of_bonds_with_those_moves": {"H#1–W#2": 0.11, "H#1–Cl#3": 0.58}, "isotopes_in_r²SCAN": [{"change": "³⁷Cl in place of ³⁵Cl at Cl#3", "wavenumber_cm⁻¹": 259, "shift_cm⁻¹": -5.8}]}, {"r²SCAN_wavenumber_cm⁻¹": 258, "degeneracy": 1, "lies": "in the gap between the host's phonon bands, from 190 to 299 cm⁻¹", "motion": "It's mostly a motion of other atoms, with under a tenth of its kinetic energy on H#1.", "shares_of_its_kinetic_energy": {"Cl#3": 0.81}, "moves_for_a_longest_of_1": {"Cl#3": "0.69 0.38 0.62"}, "changes_of_bonds_with_those_moves": {"H#1–Cl#3": 0.38}, "isotopes_in_r²SCAN": [{"change": "³⁷Cl in place of ³⁵Cl at Cl#3", "wavenumber_cm⁻¹": 252, "shift_cm⁻¹": -5.7}]}, {"r²SCAN_wavenumber_cm⁻¹": 241, "degeneracy": 1, "lies": "in the gap between the host's phonon bands, from 190 to 299 cm⁻¹", "motion": "It's mostly a motion of other atoms, with under a tenth of its kinetic energy on H#1.", "shares_of_its_kinetic_energy": {"Cl#3": 0.75}, "moves_for_a_longest_of_1": {"H#1": "-0.25 0.44 0.00", "W#2": "0.03 -0.06 0.00", "Cl#3": "0.50 -0.86 -0.03"}, "isotopes_in_r²SCAN": [{"change": "³⁷Cl in place of ³⁵Cl at Cl#3", "wavenumber_cm⁻¹": 236, "shift_cm⁻¹": -5.0}]}], "light_atoms_in_r²SCAN": [{"atom": "H#1", "neighbours_Å": {"W#2": 1.617, "Cl#3": 1.85}, "angle_between_them_°": 158, "principal_axes": [{"axis": "-0.59 -0.33 0.73", "force_constant_eV/Å²": 20.2, "own_wavenumber_cm⁻¹": 2332, "quartiles_cm⁻¹": [2340, 2340, 2340]}, {"axis": "-0.61 -0.42 -0.68", "force_constant_eV/Å²": 2.21, "own_wavenumber_cm⁻¹": 772, "quartiles_cm⁻¹": [790, 790, 790]}, {"axis": "-0.53 0.84 -0.04", "force_constant_eV/Å²": 1.45, "own_wavenumber_cm⁻¹": 625, "quartiles_cm⁻¹": [650, 650, 650]}], "harmonic_zero_point_energy_saved_by_D_meV": 67}], "bonds_by_method_Å": {"H#1–W#2": {"r²SCAN": 1.617, "HSE06": 1.615, "PBEsol": 1.642, "RPBE": 1.633}}, "host_crystal": {"primitive_cell_Å": ["3.1530 0.0000 0.0000", "-1.5765 2.7306 0.0000", "0.0000 0.0000 12.3230"], "supercell_matrices": {"72 sites": [[-2, 2, 0], [-4, -2, 0], [1, 0, 1]]}}, "run_times": ["r²SCAN relaxation, force constants and local modes, in VASP, in the small cell (73 atoms): 3,268 s on 16 vCPUs (AMD EPYC).", "HSE06 relaxation and displacements, in VASP, in the small cell (73 atoms): 2,797 s on 32 vCPUs (AMD EPYC).", "PBEsol relaxation and displacements, in VASP, in the small cell (73 atoms): 427 s on 16 vCPUs (AMD EPYC).", "RPBE relaxation and displacements, in VASP, in the small cell (73 atoms): 668 s on 16 vCPUs (AMD EPYC).", "r²SCAN single point at another spin, in VASP, in the small cell (73 atoms): 252 s on 16 vCPUs (Intel Xeon)."]}